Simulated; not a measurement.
{"step": "HCOOH* → COOH* + H*", "covered_by": "(EtCp)*, 2 in the cell, or 1.3 a nm²", "abbreviations": {"EtCp": "ethylcyclopentadienyl, C7H9"}, "face": "Ru(0001)", "about": "Part of a network of reactions for the thermal atomic layer deposition of Ru on itself. The slab was cut from the crystal at rev-vdW-DF2's lattice (a = 2.711, c = 4.276 Å), and is 6.4 Å thick, with its lowest 50% of atoms held. In rev-vdW-DF2's tests of this slab with Cl, CO and an adatom, a finer k-mesh than the energies' moved an energy of adsorption by up to 0.01 eV (0.5%), a wider cell (where the site was the same) by 0.01 eV (0.6%), and more held layers by 0.07 eV (3.3%), where the percentages are of those energies' mean size.", "method": "Plane-wave PAW DFT in our DFT code. rev-vdW-DF2 made the structures and vibrations, from starts that learned potentials proposed, and r²SCAN+rVV10, optB88-vdW and RPBE are single points on those structures. optB88-vdW is close kin to rev-vdW-DF2, so their agreement shows little. RPBE has no dispersion, so it binds large fragments too weakly, to the slab and to each other. A star marks what is adsorbed. Energies are electronic, with no zero-point energy unless they say so. PET-MAD ran with D3 dispersion. The slab is Ru100, with its lowest 50 atoms held, in a cell of 1.59 nm² by 25 Å, with a dipole correction. Its k-mesh is 2×2 shifted for structures and 3×3 shifted for energies, which are extrapolated from a Gaussian smearing of 0.2 eV. Each energy had a search for lower electronic states. rev-vdW-DF2's also tested for a magnet, and the other methods have spin only where it found one. In a bond or a structure the slab's atoms are marked (s) and the layer's (l), and z is from the slab's highest atom under the layer alone. Atoms count as bonded within 1.22 times the sum of their covalent radii plus 0.1 Å, and hollows of different stacking aren't told apart. Wavenumbers are with the slab held still, so by the reduced mass the stretch of a bond to one of its atoms is too low, by up to about half where that atom is much the lighter. The layer is held still too, so the stretch of a heavy atom's bond to one of its light atoms can be several times too low. The layer's copies are spectators, and whatever the equation names is added to them. Every structure has that same count, which stay whole on the slab but are arranged anew, and its energy is taken against the layer alone, as its own search arranged it, which needn't be the lowest way. What is added can squeeze the spectators into the rest of a small cell, which can cost more than on a wide face at this coverage. Only a metal atom that is added, bare or in a complex, may bond to spectators, and not if one of its ligands is their like. Any other bond to one counts as another species, and so as another step. Whether such a layer would form, or last at a process's temperature, isn't tested here. Each reactant and product is at its lowest found, in a cell of its own with the whole layer.", "the_layer_alone_in_rev-vdW-DF2": {"copies_by_their_bonds": {"C to 1 Ru (×5)": 2}}, "search": "The learned potential PET-MAD began 18 scans and 40 guesses with the bonds half made, tried tops in 112 further arrangements of the spectators, and refined the lowest. DFT tried 3 of its lowest paths, and a lower one may exist. Moves between sites, of the spectators too, are taken to be faster than the step.", "known_errors": ["Against 15 barriers of small molecules on Ru, Rh, Ir and NiAl, derived from measurements (three are those of functionals that match molecular beams, one of them RPBE), the mean absolute error was 0.41 eV (46% of the mean size) in rev-vdW-DF2, 0.50 (55%) in r²SCAN+rVV10, 0.35 (39%) in optB88-vdW and 0.16 (18%) in RPBE. On average rev-vdW-DF2 put the 7 from the gas 0.56 eV (77%) too low, the 5 splittings on the surface 0.29 eV (31%) too low and the 3 recombinations 0.28 eV (22%) too high. In rev-vdW-DF2, 29 differences between them of over 0.2 eV (0.87 on average) were 58% off, and 86% had the right sign. So rev-vdW-DF2 missed our pass mark (0.2 eV and 25%, with differences under 50% off and 85% right in sign). RPBE met it. Trends between faces are barely tested. No measured case had a halogen, a precursor or a large ligand, or was on Mo or a silicide.", "That check is of clean faces. Among spectators only two values were checked, water's binding among O on Ru and CO's barrier to burning among O on Rh (with 0.44 of a layer, against the measured 0.5), and the mean absolute error was 0.18 eV (20% of the mean size) in rev-vdW-DF2, 0.33 (37%) in r²SCAN+rVV10, 0.18 (21%) in optB88-vdW and 0.27 (30%) in RPBE. These are too few for a pass.", "A lower arrangement may exist. A fragment that is no step's reactant has seldom had such a start.", "Of 161 random states and tops on covered faces, a search twice as long from another seed found one lower by over 0.1 eV for 29 (18%), by 1.12 eV at most, and only a higher one for 25. It found one for 1 of the 2 that had none.", "In 14 random cases with no spin in the narrower cells, VASP's r²SCAN+rVV10 gave the saddles' heights over their two ends within 0.008 eV of this program's on average (1.0% of their mean size), and 0.04 eV at worst."], "outcome": "The top is a saddle that was converged on DFT's forces, with a negative curvature along its mode. DFT relaxations from its two sides gave the structures before and after it. Those could stop at 0.05 eV/Å, so either may be a shelf and no true minimum.", "top_above_the_reactants_eV": {"covered": {"rev-vdW-DF2": 0.15, "r²SCAN+rVV10": -0.02, "optB88-vdW": 0.27, "RPBE": 0.5, "range": "0.52 eV, 221% of their mean size (0.29 eV without RPBE)"}, "clean": {"rev-vdW-DF2": 0.22, "r²SCAN+rVV10": 0.06, "optB88-vdW": 0.34, "RPBE": 0.55}}, "top_above_the_free_molecule_eV": {"covered": {"rev-vdW-DF2": -0.6, "r²SCAN+rVV10": -0.94, "optB88-vdW": -0.53, "RPBE": 0.49, "range": "1.43 eV, 223% of their mean size (0.41 eV without RPBE)", "signs": "differ, but only by RPBE's"}, "clean": {"rev-vdW-DF2": -0.62, "r²SCAN+rVV10": -0.96, "optB88-vdW": -0.52, "RPBE": 0.36}}, "top_above_the_products_eV": {"covered": {"rev-vdW-DF2": 1.06, "r²SCAN+rVV10": 1.08, "optB88-vdW": 1.08, "RPBE": 0.97, "range": "0.11 eV, 11% of their mean size (0.02 eV without RPBE)"}, "clean": {"rev-vdW-DF2": 0.96, "r²SCAN+rVV10": 0.91, "optB88-vdW": 0.98, "RPBE": 1.09}}, "reaction_energy_eV": {"covered": {"rev-vdW-DF2": -0.91, "r²SCAN+rVV10": -1.1, "optB88-vdW": -0.82, "RPBE": -0.47, "range": "0.63 eV, 76% of their mean size (0.28 eV without RPBE)", "signs": "agree"}, "clean": {"rev-vdW-DF2": -0.73, "r²SCAN+rVV10": -0.86, "optB88-vdW": -0.64, "RPBE": -0.55}}, "rise_of_the_top_from_the_clean_face_eV": {"rev-vdW-DF2": 0.01, "r²SCAN+rVV10": 0.02, "optB88-vdW": -0.01, "RPBE": 0.13, "range": "0.14 eV, of values near zero (0.03 eV without RPBE)", "signs": "too near zero to tell"}, "rates": {"about": "By transition-state theory, at kT/h over the highest in free energy of the top and the two sides, with no tunnelling, diffusion or count of equivalent paths. Where two fragments meet, a constant is per site, and is to be multiplied by both coverages. The adsorbate's atoms vibrate harmonically on a rigid slab, with imaginary modes and those under 50 cm⁻¹ raised to that, which understates the entropy of what is loosely bound. They leave out the layer's own vibrations and the entropy of its arrangements.", "°C": [200, 300, 400], "forward": {"rev-vdW-DF2_zero_point_change_to_the_top_eV": -0.12, "rev-vdW-DF2_prefactor_over_the_top_at_300_°C_per_s": "9.5e+11", "log10_rate_constant_per_s": {"rev-vdW-DF2": [11.6, 11.7, 11.8], "r²SCAN+rVV10": [13.0, 13.1, 13.1], "optB88-vdW": [10.4, 10.7, 10.9], "RPBE": [7.9, 8.7, 9.2], "range": [5.1, 4.4, 3.9], "range_without_RPBE": [2.6, 2.4, 2.2]}}, "backward": {"rev-vdW-DF2_zero_point_change_to_the_top_eV": -0.03, "rev-vdW-DF2_prefactor_over_the_top_at_300_°C_per_s": "3.9e+12", "log10_rate_constant_per_s": {"rev-vdW-DF2": [1.5, 3.5, 4.9], "r²SCAN+rVV10": [0.9, 3.2, 4.8], "optB88-vdW": [1.3, 3.3, 4.7], "RPBE": [2.5, 4.3, 5.6], "range": [1.6, 1.1, 0.9], "range_without_RPBE": [0.6, 0.3, 0.2]}}, "from_the_gas": {"about": "Of an ideal gas that is trapped at every collision, and then either leaves or takes this step, on 15 sites a nm². It assumes a free way to where the path begins, which may be a ready hole in the layer, so the real chance may be orders of magnitude lower.", "collisions_per_site_and_s_at_10_Pa": [12000.0, 11000.0, 10000.0], "log10_chance_per_collision_if_the_way_in_is_free": {"rev-vdW-DF2": [0.0, 0.0, -0.1], "r²SCAN+rVV10": [0.0, 0.0, 0.0], "optB88-vdW": [0.0, 0.0, -0.2], "RPBE": [-8.9, -8.0, -7.4], "range": [8.9, 8.0, 7.4], "range_without_RPBE": [0.0, 0.0, 0.2]}}}, "in_rev-vdW-DF2": {"apart": {"HCOOH*": "O to 1 Ru", "H*": "H to 3 Ru", "COOH*": "O to 1 Ru; C to 1 Ru"}, "along_the_path": {"before": {"eV_against_the_top_on_the_structures_mesh": -0.01, "parting_C2–H3_Å": 1.21, "bonded": "O to 1 Ru (×2); C to 2 Ru; H to 1 Ru"}, "top": {"eV_against_the_top_on_the_structures_mesh": 0.0, "parting_C2–H3_Å": 1.35, "bonded": "O to 1 Ru (×2); C to 3 Ru; H to 1 Ru"}, "after": {"eV_against_the_top_on_the_structures_mesh": -0.71, "parting_C2–H3_Å": 2.92, "bonded": "O to 1 Ru; C to 3 Ru; H to 3 Ru"}}, "at_the_top": {"bonds_to_the_slab_Å": {"O1–Ru(s)": [2.19], "C2–Ru(s)": [2.07, 2.38, 2.52], "H3–Ru(s)": [1.75], "O4–Ru(s)": [2.34]}, "own_bonds_Å": {"O1–C2": 1.28, "C2–H3": 1.35, "C2–O4": 1.43, "O4–H5": 0.98}, "bader_charge_e": -0.6, "bader_charges_e": {"O1": -1.11, "C2": 0.97, "H3": -0.01, "O4": -1.02, "H5": 0.56}, "work_function_eV": {"the_layer_alone": 4.08, "with_it": 3.94}, "wavenumbers_cm-1": "267i 113 157 203 238 319 528 575 752 774 849 1149 1324 1681 3502", "to_the_nearest_spectators_Å": ["O1–H(l) 2.22", "H5–H(l) 2.74"], "structure_Å": "O1 0.00 0.00 2.06; C2 0.00 -1.20 1.61; H3 1.15 -1.90 1.77; O4 -1.02 -2.03 2.16; H5 -1.59 -1.42 2.69; Ru(s) -0.30 0.45 -0.07; Ru(s) -1.70 -1.96 -0.08; Ru(s) 1.10 -1.96 0.02; H(l) 1.38 1.68 2.52; H(l) -4.30 -1.09 2.56"}}, "notes": ["Some of the clean face's values are from a cell of another width."], "doubts": ["The barrier to getting through the layer from the gas has no estimate here, and may be what limits this step."], "run_times": ["a search for a fragment's layers with the learned potential PET-MAD (244 atoms): 4,527 s on 16 vCPUs (AMD EPYC).", "anneals by molecular dynamics, and relaxations with a learned potential, and not DFT (132 atoms): 118 s on one shared H100.", "relaxations with a learned potential, and not DFT (132 atoms): 2 s on one shared H100.", "rev-vdW-DF2 relaxation of a slab in our DFT code, 4 runs (132 atoms): 571 to 856 s each on 16 vCPUs (AMD EPYC).", "rev-vdW-DF2 single point on a slab in our DFT code, with a search for lower electronic states, 4 runs (132 to 137 atoms): 70 to 841 s each on 16 vCPUs (AMD EPYC, Intel Xeon).", "a search for a fragment's poses with the learned potential PET-MAD (105 atoms): 618 s on 16 vCPUs (AMD EPYC).", "a search for a step's saddles with the learned potential PET-MAD, 2 runs (105 to 137 atoms): 1,559 to 2,592 s each on 16 vCPUs (Intel Xeon).", "a search for a fragment's poses among spectators with the learned potential PET-MAD (137 atoms): 588 s on 16 vCPUs (AMD EPYC).", "rev-vdW-DF2 search for a saddle and its ends in our DFT code, with the learned potential PET-MAD choosing the steps (137 atoms): 1,836 s on 16 vCPUs (AMD EPYC).", "r²SCAN+rVV10 single point on a slab in our DFT code, with a search for lower electronic states, 2 runs (132 to 137 atoms): 930 to 1,544 s each on 16 vCPUs (Intel Xeon).", "optB88-vdW single point on a slab in our DFT code, with a search for lower electronic states, 2 runs (132 to 137 atoms): 151 to 393 s each on 16 vCPUs (AMD EPYC, Intel Xeon).", "RPBE single point on a slab in our DFT code, with a search for lower electronic states, 2 runs (132 to 137 atoms): 130 to 329 s each on 16 vCPUs (Intel Xeon).", "rev-vdW-DF2 force constants of an adsorbate by finite differences in our DFT code (137 atoms): 1,055 s on 16 vCPUs (AMD EPYC)."]}